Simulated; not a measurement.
{"material": "amorphous Ta₂Zr₂O₉ on 4H-SiC", "family": "amorphous insulators on GaN and silicon carbide", "design": {"channel": "4H-SiC", "host": "Zr", "guest": "Ta", "share": 0.5, "nitrogen": 0}, "what": "one periodic stack of amorphous Ta₂Zr₂O₉ and 4H-SiC(0001), with two interfaces", "formula": "Ta14Zr14C120H24O75Si120", "method": "Quenched from the melt with the learned potential PET-MAD, and partly relaxed in r²SCAN with the channel's inner planes held. The barriers use this stack's line-up, HSE06 edges for the channel, and dielectric-dependent PBE0 edges for the vibrating glass. The channel is two mirrored halves, whose backs are capped with hydrogen and face each other across a gap.", "check_against_measurements": {"summary": "Barriers for holes were compared with 18 photoemission values from three groups, mostly of simple oxides on GaN. A change of insulator within one group's values was 0.63 eV off, against 1.03 eV for predicting no change, but among the metal oxides alone it was hardly better than predicting no change. Barriers for electrons failed the same check (1.6 eV off, no better than no change), and oxynitrides, the interface's own dipole and the other properties are unchecked.", "properties": {"barrier for holes": {"bar": "missed, with an error in a change of 0.63 eV, where 0.5 was allowed and predicting no change gives 1.03", "least_change_taken_as_resolved": "0.65 eV"}}, "failed": {"barrier for electrons": "an error in a change of 1.63 eV, against a bar of 0.50 and 1.60 for predicting no change"}}, "known_limit": "Against 12 measured cases on GaN and SiC, ten of this method's conduction edges were within about 0.8 eV, as often high as low. MgO's was about 3 eV too low, and that of an oxide of Al and Ti 1.5 eV too high. So a change in the barrier for electrons between insulators was no better than predicting none.", "caveats": ["By our own rule, a cell is partly crystallised if its cations' strongest Bragg peak is over half a perfect crystal's. Glassy ones have 0.15 to 0.4 of it, and some lie between.", "The hybrid's gaps of these glasses can miss those of real films by about 2 eV either way. Silica's is 9.9 eV against a measured 8.9 (Afanas'ev and Stesmans, 2000), and MgO's barriers on GaN are 2.3 eV for holes and 0.1 for electrons, against a measured 1.2 and 2.8 (Supardan and colleagues, 2019)."], "quench_ps": 13.8, "partly_crystallised": false, "strongest_bragg_peak_of_the_cations": 0.278, "barriers_ev": {"electrons": 0.148, "holes": 2.27}, "r2scan_gap_at_one_k_point_ev": 2.298, "largest_force_left_ev_angstrom": 0.15, "structure_from_learned_potential": {"lattice_angstrom": [[9.228, 5.328, 0.0], [-9.228, 5.328, 0.0], [0.0, 0.0, 45.565]], "sites_fractional": [["Si", 0.9984, 0.5023, 0.603], ["Si", 0.1645, 0.8391, 0.6004], ["Si", 0.9947, 0.9998, 0.6006], ["Si", 0.1654, 0.335, 0.6026], ["Si", 0.333, 0.6685, 0.6026], ["Si", 0.3311, 0.1698, 0.6012], ["Si", 0.4988, 0.5031, 0.6011], ["Si", 0.6672, 0.8353, 0.6017], ["Si", 0.4981, 0.0035, 0.6028], ["Si", 0.6628, 0.3323, 0.6027], ["Si", 0.8306, 0.6688, 0.6023], ["Si", 0.8319, 0.1697, 0.601], ["C", 0.1658, 0.67, 0.5885], ["C", 0.3321, 0.0036, 0.5876], ["C", 0.1634, 0.1671, 0.5879], ["C", 0.3311, 0.5021, 0.5878], ["C", 0.4994, 0.8356, 0.589], ["C", 0.498, 0.3348, 0.5878], ["C", 0.6659, 0.6685, 0.5875], ["C", 0.8313, 0.0023, 0.5872], ["C", 0.6647, 0.1678, 0.5876], ["C", 0.8311, 0.501, 0.5892], ["C", 0.9967, 0.8342, 0.5872], ["C", 1.0, 0.3371, 0.5884], ["Si", 0.1665, 0.667, 0.5467], ["Si", 0.3334, 0.0008, 0.5463], ["Si", 0.1661, 0.1668, 0.5464], ["Si", 0.3327, 0.5005, 0.5465], ["Si", 0.4999, 0.8337, 0.5469], ["Si", 0.4997, 0.3334, 0.5464], ["Si", 0.6665, 0.6669, 0.5463], ["Si", 0.8328, 0.0003, 0.5461], ["Si", 0.6661, 0.1667, 0.5465], ["Si", 0.8328, 0.5, 0.547], ["Si", 0.9992, 0.8332, 0.546], ["Si", 0.0002, 0.3344, 0.5467], ["C", 0.1667, 0.5, 0.5325], ["C", 0.3333, 0.8333, 0.5325], ["C", 0.1667, 1.0, 0.5325], ["C", 0.3333, 0.3333, 0.5325], ["C", 0.5, 0.6667, 0.5325], ["C", 0.5, 0.1667, 0.5325], ["C", 0.6667, 0.5, 0.5325], ["C", 0.8333, 0.8333, 0.5325], ["C", 0.6667, 1.0, 0.5325], ["C", 0.8333, 0.3333, 0.5325], ["C", 0.0, 0.6667, 0.5325], ["C", 0.0, 0.1667, 0.5325], ["Si", 0.1667, 0.5, 0.4909], ["Si", 0.3333, 0.8333, 0.4909], ["Si", 0.1667, 1.0, 0.4909], ["Si", 0.3333, 0.3333, 0.4909], ["Si", 0.5, 0.6667, 0.4909], ["Si", 0.5, 0.1667, 0.4909], ["Si", 0.6667, 0.5, 0.4909], ["Si", 0.8333, 0.8333, 0.4909], ["Si", 0.6667, 1.0, 0.4909], ["Si", 0.8333, 0.3333, 0.4909], ["Si", 0.0, 0.6667, 0.4909], ["Si", 0.0, 0.1667, 0.4909], ["C", 0.1667, 0.6667, 0.4771], ["C", 0.3333, 0.0, 0.4771], ["C", 0.1667, 0.1667, 0.4771], ["C", 0.3333, 0.5, 0.4771], ["C", 0.5, 0.8333, 0.4771], ["C", 0.5, 0.3333, 0.4771], ["C", 0.6667, 0.6667, 0.4771], ["C", 0.8333, 0.0, 0.4771], ["C", 0.6667, 0.1667, 0.4771], ["C", 0.8333, 0.5, 0.4771], ["C", 0.0, 0.8333, 0.4771], ["C", 0.0, 0.3333, 0.4771], ["Si", 0.1667, 0.6667, 0.4356], ["Si", 0.3333, 0.0, 0.4356], ["Si", 0.1667, 0.1667, 0.4356], ["Si", 0.3333, 0.5, 0.4356], ["Si", 0.5, 0.8333, 0.4356], ["Si", 0.5, 0.3333, 0.4356], ["Si", 0.6667, 0.6667, 0.4356], ["Si", 0.8333, 0.0, 0.4356], ["Si", 0.6667, 0.1667, 0.4356], ["Si", 0.8333, 0.5, 0.4356], ["Si", 0.0, 0.8333, 0.4356], ["Si", 0.0, 0.3333, 0.4356], ["C", 1.0, 0.5, 0.422], ["C", 0.1667, 0.8333, 0.422], ["C", 0.0, 0.0, 0.422], ["C", 0.1667, 0.3333, 0.422], ["C", 0.3333, 0.6667, 0.422], ["C", 0.3333, 0.1667, 0.422], ["C", 0.5, 0.5, 0.422], ["C", 0.6667, 0.8333, 0.422], ["C", 0.5, 1.0, 0.422], ["C", 0.6667, 0.3333, 0.422], ["C", 0.8333, 0.6667, 0.422], ["C", 0.8333, 0.1667, 0.422], ["Si", 1.0, 0.5, 0.3804], ["Si", 0.1667, 0.8333, 0.3804], ["Si", 0.0, 0.0, 0.3804], ["Si", 0.1667, 0.3333, 0.3804], ["Si", 0.3333, 0.6667, 0.3804], ["Si", 0.3333, 0.1667, 0.3804], ["Si", 0.5, 0.5, 0.3804], ["Si", 0.6667, 0.8333, 0.3804], ["Si", 0.5, 1.0, 0.3804], ["Si", 0.6667, 0.3333, 0.3804], ["Si", 0.8333, 0.6667, 0.3804], ["Si", 0.8333, 0.1667, 0.3804], ["C", 0.1667, 0.6667, 0.3666], ["C", 0.3333, 0.0, 0.3666], ["C", 0.1667, 0.1667, 0.3666], ["C", 0.3333, 0.5, 0.3666], ["C", 0.5, 0.8333, 0.3666], ["C", 0.5, 0.3333, 0.3666], ["C", 0.6667, 0.6667, 0.3666], ["C", 0.8333, 0.0, 0.3666], ["C", 0.6667, 0.1667, 0.3666], ["C", 0.8333, 0.5, 0.3666], ["C", 0.0, 0.8333, 0.3666], ["C", 0.0, 0.3333, 0.3666], ["H", 0.1667, 0.6667, 0.3431], ["H", 0.3333, 0.0, 0.3431], ["H", 0.1667, 0.1667, 0.3431], ["H", 0.3333, 0.5, 0.3431], ["H", 0.5, 0.8333, 0.3431], ["H", 0.5, 0.3333, 0.3431], ["H", 0.6667, 0.6667, 0.3431], ["H", 0.8333, 0.0, 0.3431], ["H", 0.6667, 0.1667, 0.3431], ["H", 0.8333, 0.5, 0.3431], ["H", 0.0, 0.8333, 0.3431], ["H", 0.0, 0.3333, 0.3431], ["Si", 0.9974, 0.501, 0.0031], ["Si", 0.1644, 0.8297, 0.0006], ["Si", 0.0044, 0.0019, 0.0003], ["Si", 0.1667, 0.3336, 0.0001], ["Si", 0.3299, 0.6678, 0.0005], ["Si", 0.3347, 0.1686, 0.9999], ["Si", 0.4997, 0.5036, 0.9993], ["Si", 0.6636, 0.8365, 0.9986], ["Si", 0.496, 0.0004, 0.9995], ["Si", 0.6691, 0.3385, 0.0008], ["Si", 0.8383, 0.6746, 0.999], ["Si", 0.8326, 0.1689, 0.9994], ["C", 0.1653, 0.6661, 0.0151], ["C", 0.3309, 0.9999, 0.0135], ["C", 0.1685, 0.169, 0.0141], ["C", 0.3328, 0.5023, 0.0136], ["C", 0.4974, 0.8348, 0.0138], ["C", 0.5012, 0.3366, 0.0135], ["C", 0.6676, 0.6704, 0.0123], ["C", 0.8342, 0.0023, 0.0122], ["C", 0.6652, 0.1674, 0.0132], ["C", 0.8326, 0.5048, 0.0146], ["C", 0.0023, 0.8358, 0.0147], ["C", 0.9989, 0.3329, 0.014], ["Si", 0.1668, 0.6669, 0.0559], ["Si", 0.3327, 1.0, 0.0551], ["Si", 0.1671, 0.1669, 0.0553], ["Si", 0.3334, 0.5005, 0.0551], ["Si", 0.4995, 0.8335, 0.0551], ["Si", 0.5002, 0.3341, 0.0551], ["Si", 0.6669, 0.6674, 0.0544], ["Si", 0.8333, 0.0003, 0.0546], ["Si", 0.6663, 0.1664, 0.055], ["Si", 0.8328, 0.5013, 0.0556], ["Si", 0.0004, 0.8337, 0.0555], ["Si", 0.9997, 0.3326, 0.0554], ["C", 0.1667, 0.5, 0.069], ["C", 0.3333, 0.8333, 0.069], ["C", 0.1667, 1.0, 0.069], ["C", 0.3333, 0.3333, 0.069], ["C", 0.5, 0.6667, 0.069], ["C", 0.5, 0.1667, 0.069], ["C", 0.6667, 0.5, 0.069], ["C", 0.8333, 0.8333, 0.069], ["C", 0.6667, 1.0, 0.069], ["C", 0.8333, 0.3333, 0.069], ["C", 0.0, 0.6667, 0.069], ["C", 0.0, 0.1667, 0.069], ["Si", 0.1667, 0.5, 0.1105], ["Si", 0.3333, 0.8333, 0.1105], ["Si", 0.1667, 1.0, 0.1105], ["Si", 0.3333, 0.3333, 0.1105], ["Si", 0.5, 0.6667, 0.1105], ["Si", 0.5, 0.1667, 0.1105], ["Si", 0.6667, 0.5, 0.1105], ["Si", 0.8333, 0.8333, 0.1105], ["Si", 0.6667, 1.0, 0.1105], ["Si", 0.8333, 0.3333, 0.1105], ["Si", 0.0, 0.6667, 0.1105], ["Si", 0.0, 0.1667, 0.1105], ["C", 0.1667, 0.6667, 0.1244], ["C", 0.3333, 0.0, 0.1244], ["C", 0.1667, 0.1667, 0.1244], ["C", 0.3333, 0.5, 0.1244], ["C", 0.5, 0.8333, 0.1244], ["C", 0.5, 0.3333, 0.1244], ["C", 0.6667, 0.6667, 0.1244], ["C", 0.8333, 0.0, 0.1244], ["C", 0.6667, 0.1667, 0.1244], ["C", 0.8333, 0.5, 0.1244], ["C", 0.0, 0.8333, 0.1244], ["C", 0.0, 0.3333, 0.1244], ["Si", 0.1667, 0.6667, 0.1658], ["Si", 0.3333, 0.0, 0.1658], ["Si", 0.1667, 0.1667, 0.1658], ["Si", 0.3333, 0.5, 0.1658], ["Si", 0.5, 0.8333, 0.1658], ["Si", 0.5, 0.3333, 0.1658], ["Si", 0.6667, 0.6667, 0.1658], ["Si", 0.8333, 0.0, 0.1658], ["Si", 0.6667, 0.1667, 0.1658], ["Si", 0.8333, 0.5, 0.1658], ["Si", 0.0, 0.8333, 0.1658], ["Si", 0.0, 0.3333, 0.1658], ["C", 1.0, 0.5, 0.1795], ["C", 0.1667, 0.8333, 0.1795], ["C", 0.0, 0.0, 0.1795], ["C", 0.1667, 0.3333, 0.1795], ["C", 0.3333, 0.6667, 0.1795], ["C", 0.3333, 0.1667, 0.1795], ["C", 0.5, 0.5, 0.1795], ["C", 0.6667, 0.8333, 0.1795], ["C", 0.5, 1.0, 0.1795], ["C", 0.6667, 0.3333, 0.1795], ["C", 0.8333, 0.6667, 0.1795], ["C", 0.8333, 0.1667, 0.1795], ["Si", 1.0, 0.5, 0.221], ["Si", 0.1667, 0.8333, 0.221], ["Si", 0.0, 0.0, 0.221], ["Si", 0.1667, 0.3333, 0.221], ["Si", 0.3333, 0.6667, 0.221], ["Si", 0.3333, 0.1667, 0.221], ["Si", 0.5, 0.5, 0.221], ["Si", 0.6667, 0.8333, 0.221], ["Si", 0.5, 1.0, 0.221], ["Si", 0.6667, 0.3333, 0.221], ["Si", 0.8333, 0.6667, 0.221], ["Si", 0.8333, 0.1667, 0.221], ["C", 0.1667, 0.6667, 0.2349], ["C", 0.3333, 0.0, 0.2349], ["C", 0.1667, 0.1667, 0.2349], ["C", 0.3333, 0.5, 0.2349], ["C", 0.5, 0.8333, 0.2349], ["C", 0.5, 0.3333, 0.2349], ["C", 0.6667, 0.6667, 0.2349], ["C", 0.8333, 0.0, 0.2349], ["C", 0.6667, 0.1667, 0.2349], ["C", 0.8333, 0.5, 0.2349], ["C", 0.0, 0.8333, 0.2349], ["C", 0.0, 0.3333, 0.2349], ["H", 0.1667, 0.6667, 0.2584], ["H", 0.3333, 0.0, 0.2584], ["H", 0.1667, 0.1667, 0.2584], ["H", 0.3333, 0.5, 0.2584], ["H", 0.5, 0.8333, 0.2584], ["H", 0.5, 0.3333, 0.2584], ["H", 0.6667, 0.6667, 0.2584], ["H", 0.8333, 0.0, 0.2584], ["H", 0.6667, 0.1667, 0.2584], ["H", 0.8333, 0.5, 0.2584], ["H", 0.0, 0.8333, 0.2584], ["H", 0.0, 0.3333, 0.2584], ["O", 0.2264, 0.3995, 0.8404], ["O", 0.0408, 0.7068, 0.9155], ["Ta", 0.613, 0.3657, 0.8822], ["Zr", 0.2066, 0.8834, 0.7252], ["O", 0.6536, 0.1503, 0.6927], ["Ta", 0.1485, 0.7194, 0.8177], ["O", 0.1724, 0.3284, 0.9645], ["O", 0.557, 0.5013, 0.8694], ["O", 0.567, 0.7121, 0.9081], ["O", 0.9801, 0.3668, 0.8175], ["O", 0.47, 0.3175, 0.6867], ["O", 0.6512, 0.6767, 0.6898], ["O", 0.4777, 0.2107, 0.8036], ["O", 0.837, 0.1741, 0.6365], ["Zr", 0.1032, 0.2839, 0.8076], ["O", 0.9893, 0.4982, 0.9671], ["O", 0.4892, 0.0133, 0.638], ["O", 0.6488, 0.3185, 0.638], ["O", 0.2004, 0.9922, 0.9202], ["O", 0.3023, 0.9976, 0.6877], ["O", 0.8237, 0.9762, 0.6878], ["Ta", 0.0149, 0.8552, 0.9371], ["O", 0.002, 0.4377, 0.917], ["Ta", 0.9698, 0.382, 0.7445], ["Ta", 0.8255, 0.3304, 0.9393], ["O", 0.8233, 0.7776, 0.7957], ["O", 0.7222, 0.388, 0.8484], ["O", 0.4464, 0.3984, 0.7451], ["Ta", 0.6279, 0.7344, 0.8229], ["O", 0.1659, 0.1879, 0.693], ["Zr", 0.4887, 0.8157, 0.9342], ["O", 0.3458, 0.1767, 0.9641], ["O", 0.6863, 0.8373, 0.6373], ["O", 0.4749, 0.6985, 0.8473], ["O", 0.8305, 0.6864, 0.6381], ["Zr", 0.5137, 0.1724, 0.6677], ["Zr", 0.2085, 0.2287, 0.737], ["O", 0.1685, 0.7027, 0.702], ["O", 0.8319, 0.1879, 0.9626], ["O", 0.6126, 0.8635, 0.7986], ["Zr", 0.3461, 0.3783, 0.6657], ["O", 0.2864, 0.6741, 0.9092], ["Ta", 0.1306, 0.6243, 0.9346], ["Ta", 0.7057, 0.6823, 0.891], ["O", 0.3505, 0.4912, 0.7025], ["O", 0.3248, 0.6699, 0.6389], ["Zr", 0.169, 0.6863, 0.6593], ["O", 0.479, 0.9575, 0.9092], ["Ta", 0.0089, 0.9498, 0.7941], ["O", 0.9501, 0.6016, 0.8049], ["O", 0.4559, 0.284, 0.9132], ["O", 0.169, 0.6466, 0.8522], ["Zr", 0.796, 0.3487, 0.8104], ["Zr", 0.295, 0.5526, 0.8697], ["Ta", 0.8576, 0.6359, 0.7668], ["O", 0.3708, 0.891, 0.8167], ["Zr", 0.4102, 0.0824, 0.9273], ["O", 0.965, 0.3138, 0.7074], ["Ta", 0.8069, 0.813, 0.6658], ["O", 0.7639, 0.7817, 0.8541], ["O", 0.8652, 0.7004, 0.9639], ["O", 0.3711, 0.9076, 0.7494], ["O", 0.3236, 0.1708, 0.6382], ["O", 0.1278, 0.8941, 0.8159], ["O", 0.1602, 0.8472, 0.637], ["O", 0.8727, 0.8357, 0.9102], ["O", 0.1744, 0.3308, 0.6381], ["O", 0.7119, 0.6277, 0.7434], ["Ta", 0.5309, 0.5891, 0.7222], ["O", 0.6917, 0.3483, 0.9649], ["O", 0.6992, 0.4444, 0.7835], ["O", 0.4827, 0.9955, 0.9634], ["O", 0.466, 0.1497, 0.8671], ["O", 0.9457, 0.547, 0.745], ["O", 0.3148, 0.6736, 0.964], ["O", 0.7456, 0.5343, 0.9055], ["O", 0.0192, 0.9943, 0.9648], ["O", 0.0085, 0.5165, 0.6392], ["O", 0.1539, 0.8046, 0.9645], ["O", 0.2603, 0.0865, 0.7413], ["Zr", 0.8268, 0.1555, 0.6789], ["Zr", 0.1472, 0.0233, 0.6668], ["O", 0.2855, 0.2833, 0.7903], ["O", 0.1253, 0.3719, 0.7615], ["O", 0.5308, 0.5513, 0.8038], ["Zr", 0.3337, 0.3527, 0.9374], ["Ta", 0.4853, 0.3784, 0.7848], ["Ta", 0.4838, 0.0838, 0.8305], ["O", 0.0361, 0.0905, 0.7652], ["O", 0.0313, 0.8219, 0.759], ["O", 0.6452, 0.8451, 0.9635], ["O", 0.4941, 0.7091, 0.7449], ["Zr", 0.4242, 0.8015, 0.7751], ["O", 0.8153, 0.2648, 0.7671], ["O", 0.6909, 0.2582, 0.9092], ["O", 0.4924, 0.5031, 0.6366], ["O", 0.6709, 0.1329, 0.8251], ["O", 0.99, 0.8514, 0.6877], ["O", 0.4858, 0.4993, 0.9635], ["O", 0.003, 0.0738, 0.8222], ["O", 0.9852, 0.9863, 0.637], ["O", 0.2872, 0.4273, 0.903], ["O", 0.2279, 0.6516, 0.7887]]}, "structure_after_r2scan": {"lattice_angstrom": [[9.228, 5.328, 0.0], [-9.228, 5.328, 0.0], [0.0, 0.0, 45.565]], "sites_fractional": [["Si", 0.9983, 0.4992, 0.6021], ["Si", 0.1658, 0.8357, 0.5997], ["Si", 0.9977, 0.9985, 0.601], ["Si", 0.1659, 0.334, 0.6022], ["Si", 0.335, 0.6672, 0.6016], ["Si", 0.3333, 0.1684, 0.6015], ["Si", 0.4987, 0.4999, 0.6011], ["Si", 0.6684, 0.8331, 0.6013], ["Si", 0.501, 0.003, 0.6024], ["Si", 0.6647, 0.3313, 0.6021], ["Si", 0.8316, 0.6664, 0.601], ["Si", 0.8335, 0.1673, 0.6011], ["C", 0.1666, 0.6675, 0.588], ["C", 0.3336, 0.0021, 0.5878], ["C", 0.1656, 0.1665, 0.5884], ["C", 0.332, 0.5002, 0.5877], ["C", 0.5012, 0.835, 0.5888], ["C", 0.4992, 0.3331, 0.5878], ["C", 0.6653, 0.6657, 0.5873], ["C", 0.8335, 0.0006, 0.5875], ["C", 0.667, 0.1669, 0.5876], ["C", 0.8321, 0.4992, 0.5886], ["C", 0.9987, 0.8331, 0.587], ["C", 0.0005, 0.3346, 0.5881], ["Si", 0.1665, 0.6664, 0.5463], ["Si", 0.3337, 0.0008, 0.5462], ["Si", 0.1665, 0.1666, 0.5465], ["Si", 0.3329, 0.5, 0.5464], ["Si", 0.5004, 0.8337, 0.5467], ["Si", 0.4997, 0.333, 0.5464], ["Si", 0.6661, 0.6662, 0.5462], ["Si", 0.8333, 0.0, 0.5462], ["Si", 0.6666, 0.1666, 0.5464], ["Si", 0.8329, 0.4995, 0.5467], ["Si", 0.9995, 0.8332, 0.5459], ["Si", 0.0003, 0.3338, 0.5465], ["C", 0.1667, 0.5, 0.5325], ["C", 0.3333, 0.8333, 0.5325], ["C", 0.1667, 1.0, 0.5325], ["C", 0.3333, 0.3333, 0.5325], ["C", 0.5, 0.6667, 0.5325], ["C", 0.5, 0.1667, 0.5325], ["C", 0.6667, 0.5, 0.5325], ["C", 0.8333, 0.8333, 0.5325], ["C", 0.6667, 1.0, 0.5325], ["C", 0.8333, 0.3333, 0.5325], ["C", 0.0, 0.6667, 0.5325], ["C", 0.0, 0.1667, 0.5325], ["Si", 0.1667, 0.5, 0.4909], ["Si", 0.3333, 0.8333, 0.4909], ["Si", 0.1667, 1.0, 0.4909], ["Si", 0.3333, 0.3333, 0.4909], ["Si", 0.5, 0.6667, 0.4909], ["Si", 0.5, 0.1667, 0.4909], ["Si", 0.6667, 0.5, 0.4909], ["Si", 0.8333, 0.8333, 0.4909], ["Si", 0.6667, 1.0, 0.4909], ["Si", 0.8333, 0.3333, 0.4909], ["Si", 0.0, 0.6667, 0.4909], ["Si", 0.0, 0.1667, 0.4909], ["C", 0.1667, 0.6667, 0.4771], ["C", 0.3333, 0.0, 0.4771], ["C", 0.1667, 0.1667, 0.4771], ["C", 0.3333, 0.5, 0.4771], ["C", 0.5, 0.8333, 0.4771], ["C", 0.5, 0.3333, 0.4771], ["C", 0.6667, 0.6667, 0.4771], ["C", 0.8333, 0.0, 0.4771], ["C", 0.6667, 0.1667, 0.4771], ["C", 0.8333, 0.5, 0.4771], ["C", 0.0, 0.8333, 0.4771], ["C", 0.0, 0.3333, 0.4771], ["Si", 0.1667, 0.6667, 0.4356], ["Si", 0.3333, 0.0, 0.4356], ["Si", 0.1667, 0.1667, 0.4356], ["Si", 0.3333, 0.5, 0.4356], ["Si", 0.5, 0.8333, 0.4356], ["Si", 0.5, 0.3333, 0.4356], ["Si", 0.6667, 0.6667, 0.4356], ["Si", 0.8333, 0.0, 0.4356], ["Si", 0.6667, 0.1667, 0.4356], ["Si", 0.8333, 0.5, 0.4356], ["Si", 0.0, 0.8333, 0.4356], ["Si", 0.0, 0.3333, 0.4356], ["C", 1.0, 0.5, 0.422], ["C", 0.1667, 0.8333, 0.422], ["C", 0.0, 0.0, 0.422], ["C", 0.1667, 0.3333, 0.422], ["C", 0.3333, 0.6667, 0.422], ["C", 0.3333, 0.1667, 0.422], ["C", 0.5, 0.5, 0.422], ["C", 0.6667, 0.8333, 0.422], ["C", 0.5, 1.0, 0.422], ["C", 0.6667, 0.3333, 0.422], ["C", 0.8333, 0.6667, 0.422], ["C", 0.8333, 0.1667, 0.422], ["Si", 1.0, 0.5, 0.3804], ["Si", 0.1667, 0.8333, 0.3804], ["Si", 0.0, 0.0, 0.3804], ["Si", 0.1667, 0.3333, 0.3804], ["Si", 0.3333, 0.6667, 0.3804], ["Si", 0.3333, 0.1667, 0.3804], ["Si", 0.5, 0.5, 0.3804], ["Si", 0.6667, 0.8333, 0.3804], ["Si", 0.5, 1.0, 0.3804], ["Si", 0.6667, 0.3333, 0.3804], ["Si", 0.8333, 0.6667, 0.3804], ["Si", 0.8333, 0.1667, 0.3804], ["C", 0.1667, 0.6667, 0.3666], ["C", 0.3333, 0.0, 0.3666], ["C", 0.1667, 0.1667, 0.3666], ["C", 0.3333, 0.5, 0.3666], ["C", 0.5, 0.8333, 0.3666], ["C", 0.5, 0.3333, 0.3666], ["C", 0.6667, 0.6667, 0.3666], ["C", 0.8333, 0.0, 0.3666], ["C", 0.6667, 0.1667, 0.3666], ["C", 0.8333, 0.5, 0.3666], ["C", 0.0, 0.8333, 0.3666], ["C", 0.0, 0.3333, 0.3666], ["H", 0.1667, 0.6667, 0.3431], ["H", 0.3333, 0.0, 0.3431], ["H", 0.1667, 0.1667, 0.3431], ["H", 0.3333, 0.5, 0.3431], ["H", 0.5, 0.8333, 0.3431], ["H", 0.5, 0.3333, 0.3431], ["H", 0.6667, 0.6667, 0.3431], ["H", 0.8333, 0.0, 0.3431], ["H", 0.6667, 0.1667, 0.3431], ["H", 0.8333, 0.5, 0.3431], ["H", 0.0, 0.8333, 0.3431], ["H", 0.0, 0.3333, 0.3431], ["Si", 0.9983, 0.4993, 0.0022], ["Si", 0.1678, 0.8336, 0.0005], ["Si", 0.0016, 0.9978, 1.0], ["Si", 0.168, 0.3312, 0.9995], ["Si", 0.3297, 0.6654, 0.0001], ["Si", 0.3336, 0.1641, 0.0012], ["Si", 0.4999, 0.4997, 0.9987], ["Si", 0.6629, 0.8317, 0.9982], ["Si", 0.4978, 0.9977, 0.0], ["Si", 0.669, 0.3348, 0.0006], ["Si", 0.839, 0.6698, 0.9994], ["Si", 0.8329, 0.1667, 0.9996], ["C", 0.1655, 0.6659, 0.0141], ["C", 0.3335, 0.9988, 0.0145], ["C", 0.1666, 0.1654, 0.0139], ["C", 0.3335, 0.5004, 0.0131], ["C", 0.4978, 0.8312, 0.0135], ["C", 0.5012, 0.3339, 0.0133], ["C", 0.6679, 0.6668, 0.012], ["C", 0.8326, 0.9991, 0.012], ["C", 0.6663, 0.1656, 0.0134], ["C", 0.8331, 0.501, 0.0144], ["C", 0.0023, 0.834, 0.0146], ["C", 0.0005, 0.3318, 0.0134], ["Si", 0.1666, 0.6667, 0.0555], ["Si", 0.333, 0.9995, 0.0555], ["Si", 0.1664, 0.1662, 0.0552], ["Si", 0.3335, 0.5002, 0.0549], ["Si", 0.4995, 0.8326, 0.055], ["Si", 0.5005, 0.3338, 0.0551], ["Si", 0.6668, 0.6666, 0.0544], ["Si", 0.8329, 0.9997, 0.0545], ["Si", 0.6664, 0.1662, 0.0551], ["Si", 0.833, 0.5005, 0.0555], ["Si", 0.0006, 0.8335, 0.0555], ["Si", 0.0001, 0.3326, 0.0552], ["C", 0.1667, 0.5, 0.069], ["C", 0.3333, 0.8333, 0.069], ["C", 0.1667, 1.0, 0.069], ["C", 0.3333, 0.3333, 0.069], ["C", 0.5, 0.6667, 0.069], ["C", 0.5, 0.1667, 0.069], ["C", 0.6667, 0.5, 0.069], ["C", 0.8333, 0.8333, 0.069], ["C", 0.6667, 1.0, 0.069], ["C", 0.8333, 0.3333, 0.069], ["C", 0.0, 0.6667, 0.069], ["C", 0.0, 0.1667, 0.069], ["Si", 0.1667, 0.5, 0.1105], ["Si", 0.3333, 0.8333, 0.1105], ["Si", 0.1667, 1.0, 0.1105], ["Si", 0.3333, 0.3333, 0.1105], ["Si", 0.5, 0.6667, 0.1105], ["Si", 0.5, 0.1667, 0.1105], ["Si", 0.6667, 0.5, 0.1105], ["Si", 0.8333, 0.8333, 0.1105], ["Si", 0.6667, 1.0, 0.1105], ["Si", 0.8333, 0.3333, 0.1105], ["Si", 0.0, 0.6667, 0.1105], ["Si", 0.0, 0.1667, 0.1105], ["C", 0.1667, 0.6667, 0.1244], ["C", 0.3333, 0.0, 0.1244], ["C", 0.1667, 0.1667, 0.1244], ["C", 0.3333, 0.5, 0.1244], ["C", 0.5, 0.8333, 0.1244], ["C", 0.5, 0.3333, 0.1244], ["C", 0.6667, 0.6667, 0.1244], ["C", 0.8333, 0.0, 0.1244], ["C", 0.6667, 0.1667, 0.1244], ["C", 0.8333, 0.5, 0.1244], ["C", 0.0, 0.8333, 0.1244], ["C", 0.0, 0.3333, 0.1244], ["Si", 0.1667, 0.6667, 0.1658], ["Si", 0.3333, 0.0, 0.1658], ["Si", 0.1667, 0.1667, 0.1658], ["Si", 0.3333, 0.5, 0.1658], ["Si", 0.5, 0.8333, 0.1658], ["Si", 0.5, 0.3333, 0.1658], ["Si", 0.6667, 0.6667, 0.1658], ["Si", 0.8333, 0.0, 0.1658], ["Si", 0.6667, 0.1667, 0.1658], ["Si", 0.8333, 0.5, 0.1658], ["Si", 0.0, 0.8333, 0.1658], ["Si", 0.0, 0.3333, 0.1658], ["C", 1.0, 0.5, 0.1795], ["C", 0.1667, 0.8333, 0.1795], ["C", 0.0, 0.0, 0.1795], ["C", 0.1667, 0.3333, 0.1795], ["C", 0.3333, 0.6667, 0.1795], ["C", 0.3333, 0.1667, 0.1795], ["C", 0.5, 0.5, 0.1795], ["C", 0.6667, 0.8333, 0.1795], ["C", 0.5, 1.0, 0.1795], ["C", 0.6667, 0.3333, 0.1795], ["C", 0.8333, 0.6667, 0.1795], ["C", 0.8333, 0.1667, 0.1795], ["Si", 1.0, 0.5, 0.221], ["Si", 0.1667, 0.8333, 0.221], ["Si", 0.0, 0.0, 0.221], ["Si", 0.1667, 0.3333, 0.221], ["Si", 0.3333, 0.6667, 0.221], ["Si", 0.3333, 0.1667, 0.221], ["Si", 0.5, 0.5, 0.221], ["Si", 0.6667, 0.8333, 0.221], ["Si", 0.5, 1.0, 0.221], ["Si", 0.6667, 0.3333, 0.221], ["Si", 0.8333, 0.6667, 0.221], ["Si", 0.8333, 0.1667, 0.221], ["C", 0.1667, 0.6667, 0.2349], ["C", 0.3333, 0.0, 0.2349], ["C", 0.1667, 0.1667, 0.2349], ["C", 0.3333, 0.5, 0.2349], ["C", 0.5, 0.8333, 0.2349], ["C", 0.5, 0.3333, 0.2349], ["C", 0.6667, 0.6667, 0.2349], ["C", 0.8333, 0.0, 0.2349], ["C", 0.6667, 0.1667, 0.2349], ["C", 0.8333, 0.5, 0.2349], ["C", 0.0, 0.8333, 0.2349], ["C", 0.0, 0.3333, 0.2349], ["H", 0.1667, 0.6667, 0.2584], ["H", 0.3333, 0.0, 0.2584], ["H", 0.1667, 0.1667, 0.2584], ["H", 0.3333, 0.5, 0.2584], ["H", 0.5, 0.8333, 0.2584], ["H", 0.5, 0.3333, 0.2584], ["H", 0.6667, 0.6667, 0.2584], ["H", 0.8333, 0.0, 0.2584], ["H", 0.6667, 0.1667, 0.2584], ["H", 0.8333, 0.5, 0.2584], ["H", 0.0, 0.8333, 0.2584], ["H", 0.0, 0.3333, 0.2584], ["O", 0.2669, 0.3768, 0.8413], ["O", 0.0537, 0.6993, 0.9166], ["Ta", 0.6056, 0.3202, 0.8812], ["Zr", 0.2573, 0.8649, 0.7262], ["O", 0.6688, 0.1576, 0.6922], ["Ta", 0.1891, 0.6823, 0.8142], ["O", 0.1783, 0.3265, 0.9638], ["O", 0.5465, 0.4577, 0.8707], ["O", 0.5571, 0.6796, 0.9039], ["O", 0.0019, 0.3212, 0.8188], ["O", 0.5095, 0.3482, 0.6891], ["O", 0.6656, 0.6612, 0.6884], ["O", 0.5245, 0.1656, 0.7978], ["O", 0.8399, 0.1694, 0.6367], ["Zr", 0.1383, 0.2505, 0.8118], ["O", 0.9918, 0.4951, 0.9658], ["O", 0.4978, 0.0169, 0.6378], ["O", 0.6521, 0.3184, 0.6376], ["O", 0.1781, 0.9883, 0.9182], ["O", 0.3199, 0.985, 0.6872], ["O", 0.8199, 0.9642, 0.6874], ["Ta", 0.0094, 0.8434, 0.9376], ["O", 0.9986, 0.4182, 0.9158], ["Ta", 0.9963, 0.3376, 0.7483], ["Ta", 0.8208, 0.3201, 0.9391], ["O", 0.8576, 0.7345, 0.7928], ["O", 0.7313, 0.3602, 0.8485], ["O", 0.4634, 0.3494, 0.7462], ["Ta", 0.6616, 0.6939, 0.8201], ["O", 0.1944, 0.1675, 0.694], ["Zr", 0.4879, 0.7877, 0.9326], ["O", 0.3369, 0.1607, 0.9653], ["O", 0.6866, 0.8317, 0.6369], ["O", 0.516, 0.6759, 0.8442], ["O", 0.8326, 0.6804, 0.6367], ["Zr", 0.5265, 0.1725, 0.6673], ["Zr", 0.2285, 0.1885, 0.7384], ["O", 0.1782, 0.6862, 0.7007], ["O", 0.8321, 0.1824, 0.9626], ["O", 0.6535, 0.8241, 0.7947], ["Zr", 0.3374, 0.3613, 0.6647], ["O", 0.2894, 0.6356, 0.9078], ["Ta", 0.1327, 0.5983, 0.9322], ["Ta", 0.7073, 0.6452, 0.8903], ["O", 0.3621, 0.4718, 0.7017], ["O", 0.3288, 0.6678, 0.6378], ["Zr", 0.1705, 0.6741, 0.6583], ["O", 0.4503, 0.9226, 0.9105], ["Ta", 0.0428, 0.9082, 0.7915], ["O", 0.9881, 0.5599, 0.8029], ["O", 0.4538, 0.24, 0.9136], ["O", 0.2148, 0.614, 0.8488], ["Zr", 0.8225, 0.3204, 0.8127], ["Zr", 0.3429, 0.5329, 0.8709], ["Ta", 0.8865, 0.5942, 0.7634], ["O", 0.4093, 0.8517, 0.8131], ["Zr", 0.3769, 0.0384, 0.9315], ["O", 0.9844, 0.2694, 0.711], ["Ta", 0.8096, 0.8053, 0.6646], ["O", 0.7884, 0.7229, 0.8529], ["O", 0.8688, 0.6867, 0.9642], ["O", 0.4258, 0.8673, 0.7438], ["O", 0.3295, 0.1699, 0.6391], ["O", 0.1679, 0.8574, 0.8125], ["O", 0.1655, 0.8398, 0.6365], ["O", 0.8596, 0.8052, 0.9104], ["O", 0.1731, 0.3316, 0.6383], ["O", 0.7474, 0.5701, 0.7366], ["Ta", 0.5522, 0.52, 0.7158], ["O", 0.6896, 0.3414, 0.9644], ["O", 0.7309, 0.4174, 0.7838], ["O", 0.4872, 0.9893, 0.9643], ["O", 0.4744, 0.1241, 0.8614], ["O", 0.9797, 0.504, 0.7442], ["O", 0.3134, 0.6662, 0.963], ["O", 0.7451, 0.5, 0.905], ["O", 0.0065, 0.9829, 0.9642], ["O", 0.0074, 0.5089, 0.6383], ["O", 0.1721, 0.8319, 0.964], ["O", 0.2987, 0.0577, 0.7434], ["Zr", 0.8362, 0.148, 0.679], ["Zr", 0.1538, 0.9965, 0.6668], ["O", 0.3132, 0.2308, 0.7937], ["O", 0.151, 0.3184, 0.7649], ["O", 0.5543, 0.5083, 0.8032], ["Zr", 0.3359, 0.328, 0.9385], ["Ta", 0.5095, 0.3322, 0.7847], ["Ta", 0.5102, 0.043, 0.8281], ["O", 0.054, 0.0324, 0.7608], ["O", 0.068, 0.7804, 0.7568], ["O", 0.6419, 0.8294, 0.9627], ["O", 0.5208, 0.6336, 0.7451], ["Zr", 0.467, 0.7498, 0.7699], ["O", 0.8358, 0.2289, 0.7698], ["O", 0.6987, 0.2326, 0.9078], ["O", 0.4857, 0.4907, 0.6366], ["O", 0.7007, 0.1017, 0.8289], ["O", 0.9869, 0.8351, 0.6854], ["O", 0.487, 0.4884, 0.9626], ["O", 0.035, 0.0319, 0.8196], ["O", 0.9954, 0.9858, 0.6375], ["O", 0.2893, 0.3875, 0.9024], ["O", 0.2626, 0.6146, 0.7841]]}, "definitions": "The barrier for holes is the channel's valence edge less the insulator's, and that for electrons is the insulator's conduction edge less the channel's. By our own rule, the glass's valence edge passes over one filled level for every 20 anions, which in oxides usually puts it 0.2 to 0.7 eV under the highest, and with nitrogen can put it further. Its conduction edge passes over up to as many empty levels that are spread over fewer than ten atoms.", "run_times": ["r²SCAN and HSE06 on the channel's crystal (8 atoms): 8 s on 16 vCPUs (Intel Xeon).", "melt, quench and vibrations of the glass with PET-MAD, 6 runs (104 atoms): 978 to 2,252 s each on 4 vCPUs (AMD EPYC, Intel Xeon).", "r²SCAN relaxation of the glass in the DFT code, 6 runs (104 atoms): 138 to 628 s each on 16 vCPUs (AMD EPYC, Intel Xeon).", "levels of the glass in the DFT code, once with HSE06 and twice with dielectric-dependent PBE0, 6 runs (104 atoms): 210 to 450 s each on 16 vCPUs (AMD EPYC).", "melt and quench of the insulator on the channel with PET-MAD, 10 runs (271 atoms): 586 to 1,545 s each on 16 vCPUs (AMD EPYC, Intel Xeon).", "r²SCAN relaxation of the stack in the DFT code, 10 runs (367 atoms): 159 to 639 s each on 16 vCPUs (AMD EPYC, Intel Xeon)."]}